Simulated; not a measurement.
{"fragment": "Co(CO)3(NO)", "formula": "CoC3NO4", "face": "CoSi₂(111)", "about": "Part of a network of reactions for the thermal atomic layer deposition of CoSi2 on itself. The slab was cut from the crystal at rev-vdW-DF2's lattice (a = 5.349 Å), and is 10.7 Å thick, with its lowest 50% of atoms held and Si outermost. In rev-vdW-DF2 it had the lowest surface energy of 18 endings of 9 low-index faces that aren't polar, each in its smallest cell, at chemical potentials midway between those of the film's equilibria with its two neighbouring solids. In rev-vdW-DF2's tests of this slab with Cl, CO and an adatom, a finer k-mesh than the energies' moved an energy of adsorption by up to 0.02 eV (1.6%), a wider cell (where the site was the same) by 0.01 eV (1.2%), and more held layers by 0.09 eV (7.5%), where the percentages are of those energies' mean size.", "method": "Plane-wave PAW DFT. rev-vdW-DF2 made the structures and vibrations, from starts that learned potentials proposed, and r²SCAN+rVV10, optB88-vdW and RPBE are single points on those structures. optB88-vdW is close kin to rev-vdW-DF2, so their agreement shows little, and RPBE has no dispersion, so it binds large fragments too weakly. A star marks what is adsorbed. Each fragment is alone in its cell on a clean face, where a film that grows is crowded and rough. Energies are electronic, with no zero-point energy unless they say so. The slab is Co36Si72, with its lowest 54 atoms held, in a cell of 1.12 nm² by 30 Å, with a dipole correction. Its k-mesh is 2×2 shifted for structures and 3×3 shifted for energies, which are extrapolated from a Gaussian smearing of 0.2 eV. Each energy had a search for lower electronic states. rev-vdW-DF2's also tested for a magnet, and the other methods have spin only where it found one. Free molecules and solids were relaxed in rev-vdW-DF2 too, in cells and meshes of their own, and each method has one cutoff for them and the slab. Atoms count as bonded within 1.22 times the sum of their covalent radii plus 0.1 Å, and hollows of different stacking aren't told apart. Wavenumbers are with the slab held still, so by the reduced mass the stretch of a bond to one of its atoms is too low, by up to about half where that atom is much the lighter.", "search": "The learned potential PET-MAD relaxed 112 starts, which were made by bringing the free molecule down onto the face, so a form that lies behind a barrier isn't among them. It then tried 96 changes to the lowest. Another learned potential relaxed 144 more starts. DFT relaxed 5 of the proposed structures. Its metal stayed off the slab. ", "known_errors": ["Against 9 binding energies of H, O and small molecules on Ru, Rh and Ir, derived from measurements, the mean absolute error was 0.33 eV (29% of the mean size) in rev-vdW-DF2, 0.49 (43%) in r²SCAN+rVV10, 0.33 (29%) in optB88-vdW and 0.29 (25%) in RPBE. In rev-vdW-DF2, all of them were too strong. RPBE's error is mostly that of NH₃ and two alkanes, which it binds too weakly or not at all. In rev-vdW-DF2, 7 differences between them of over 0.2 eV (0.61 on average) were 25% off, and 100% had the right sign. So rev-vdW-DF2 missed our pass mark (0.2 eV and 25%, with differences under 50% off and 85% right in sign). Trends between faces are barely tested. No measured case had a halogen, a precursor or a large ligand, or was on Mo or a compound.", "In all 26 whole reactions that were checked against tabulated enthalpies (of metal halides, carbonyls and RuO₄), all four methods put the way from the gaseous precursor to the film too far uphill, by a mean 1.6 to 1.9 eV a molecule (47% to 57% of the mean size). Their spread doesn't show this error, and how it's shared among the steps is unknown.", "A random 75 early fragments were searched again, about three times as hard and from another seed. In rev-vdW-DF2 that found a state over 0.1 eV lower (3% of a mean formation energy) in 6 of them, by at most 0.8 eV. The larger ones among them had had about 50 to 65 starts on PET-MAD, where later ones have 112."], "adsorption_energy_eV": {"reaction": "Co(CO)3(NO)(g) → Co(CO)3(NO)*", "rev-vdW-DF2": -0.39, "r²SCAN+rVV10": -0.46, "optB88-vdW": -0.52, "RPBE": 0.21, "range": "0.73 eV, 185% of their mean size (0.13 eV without RPBE)", "signs": "differ, but only by RPBE's"}, "formation_energy_eV": {"reaction": "Co(solid) + 3 CH4(g) + 4 H2O(g) + NH3(g) → Co(CO)3(NO)* + 11.5 H2(g)", "rev-vdW-DF2": 8.21, "r²SCAN+rVV10": 9.59, "optB88-vdW": 7.72, "RPBE": 8.94, "range": "1.87 eV, 22% of their mean size (1.87 eV without RPBE)", "signs": "agree"}, "desorption": {"about": "Whole, by detailed balance with an ideal gas, assuming that every collision sticks with no barrier, on 15 sites a nm². It may react sooner. The adsorbate's atoms vibrate harmonically on a rigid slab, with imaginary modes and those under 50 cm⁻¹ raised to that, which understates the entropy of what is loosely bound.", "°C": [200, 300, 400], "rev-vdW-DF2_zero_point_change_on_adsorbing_eV": 0.02, "free_energy_of_adsorption_at_10_Pa_eV": {"r²SCAN+rVV10": [0.81, 1.06, 1.31], "optB88-vdW": [0.76, 1.01, 1.26]}, "log10_rate_constant_per_s": {"r²SCAN+rVV10": [12.4, 13.1, 13.5], "optB88-vdW": [11.9, 12.6, 13.1], "range": [0.5, 0.5, 0.4]}, "unbound_at_this_structure_or_too_weakly_bound_for_a_rate_in": ["rev-vdW-DF2", "RPBE"]}, "in_rev-vdW-DF2": {"bonded": "no bond to the slab", "bonds_to_the_slab_Å": "none, and the nearest contact is 3.53 Å", "own_bonds_Å": {"Co1–C2": 1.79, "C2–O3": 1.15, "Co1–C4": 1.8, "C4–O5": 1.15, "Co1–C6": 1.8, "C6–O7": 1.15, "Co1–N8": 1.65, "N8–O9": 1.16}, "bader_charge_e": -0.05, "bader_charges_e": {"Co1": 0.75, "C2": 0.95, "O3": -1.1, "C4": 0.94, "O5": -1.12, "C6": 0.94, "O7": -1.12, "N8": 0.1, "O9": -0.39}, "work_function_eV": {"clean": 5.15, "with_it": 5.04}, "largest_move_of_a_slab_atom_Å": 0.01, "wavenumbers_cm-1": "16 20 23 34 36 39 65 74 84 87 93 300 301 326 433 475 482 494 510 513 592 596 630 1826 2003 2019 2069", "poses_and_their_eV_above_it_on_the_structures_mesh": [["no bond to the slab", 0.0], ["no bond to the slab", 0.04]], "structure_Å": "Co1 0.00 0.00 3.80; C2 -0.16 0.09 5.59; O3 -0.23 0.14 6.73; C4 -1.59 -0.71 3.35; O5 -2.61 -1.18 3.09; C6 -0.18 1.73 3.35; O7 -0.28 2.85 3.09; N8 1.36 -0.79 3.28; O9 2.32 -1.34 2.94"}, "run_times": ["a search for a fragment's poses with the learned potential PET-MAD (117 atoms): 1,436 s on 16 vCPUs (AMD EPYC).", "relaxations with a learned potential, and not DFT (117 atoms): 37 s on one shared H100.", "rev-vdW-DF2 relaxation of a slab, 6 runs (108 to 117 atoms): 32 to 431 s each on 16 vCPUs (AMD EPYC).", "rev-vdW-DF2 single point on a slab, with a search for lower electronic states, 3 runs (108 to 117 atoms): 27 to 516 s each on 16 vCPUs (AMD EPYC).", "r²SCAN+rVV10 single point on a slab, with a search for lower electronic states, 2 runs (108 to 117 atoms): 159 to 305 s each on 16 vCPUs (AMD EPYC).", "optB88-vdW single point on a slab, with a search for lower electronic states, 2 runs (108 to 117 atoms): 43 to 95 s each on 16 vCPUs (AMD EPYC).", "RPBE single point on a slab, with a search for lower electronic states, 2 runs (108 to 117 atoms): 38 to 98 s each on 16 vCPUs (AMD EPYC).", "rev-vdW-DF2 force constants of an adsorbate by finite differences in the DFT code, 2 runs (117 atoms): 759 to 1,154 s each on 16 vCPUs (AMD EPYC, Intel Xeon)."]}